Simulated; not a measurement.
{"formula": "CaMoO3", "space_group": "C2/c", "property": "magnetic ground state among collinear orders", "method": {"name": "r²SCAN+U (U = 2.7 eV on Mo)", "program": "dft", "known_error": "On oxides and halides with a U in our tests, it told rightly whether a magnet has a net moment or is an antiferromagnet in 158 of 184, missed measured ordered moments by 0.3 μB on average, and gave an order to 10 of 11 that really have none. Its competing phases and elements may have used one too. Put on one zero, their energies agreed within 0.13 meV per atom in nine of ten, but about one magnetic run in fifty ended in another state."}, "notes": ["The moments are spins alone, and a site's is that within a sphere whose radius is about 0.4 of its atom's shortest bond. That holds only a third to three quarters of a 4d or 5d ion's spin.", "A label such as Mo1 counts that element's sites, in the structure's order.", "The gap in r²SCAN+U may be too narrow, but a U on Mo or W can also open a gap in a crystal that is really a metal."], "caution": "Some of these results are doubtful; see the notes after them.", "structure": {"cell": {"a": 9.697, "b": 5.569, "c": 9.579, "beta": 109.68}, "sites": [["Ca", "8f", 0.1344, 0.2243, 0.6333], ["Mo", "4c", 0.25, 0.25, 0], ["Mo", "4e", 0, 0.2577, 0.25], ["O", "8f", 0.076, 0.2369, 0.0687], ["O", "8f", 0.1538, 0.4792, 0.8507], ["O", "8f", 0.1641, 0.0117, 0.3524]], "relaxed_in": "r²SCAN+U (U = 2.7 eV on Mo)", "starting_structure": "a calculated one from the Alexandria database"}, "values": {"magnetic_order": "antiferromagnetic", "kind_of_order_is_decided_in_this_method": true, "net_moment_μB_per_formula_unit": 0.0, "site_moments_μB": {"Mo1": [0.62, -0.62, 0.56, -0.56], "Mo2": [1.56, -1.56], "O1": [0.05, -0.05, 0.0], "O2": [0.04, -0.04]}, "list_of_orders": [{"order": "the ground state's order (spins opposed in none of the Mo1–Mo2 pairs at 3.91 Å, half at 3.94 Å, all at 3.96 Å, half of the Mo2–Mo2 pairs at 5.50 Å and all at 5.55 Å)", "energy_meV_per_magnetic_atom": -17.6}, {"order": "spins opposed in none of the Mo1–Mo2 pairs at 3.91 Å, all at 3.94 Å, none at 3.96 Å, all of the Mo2–Mo2 pairs at 5.50 Å and none at 5.55 Å", "energy_meV_per_magnetic_atom": -13.4}, {"order": "spins opposed in 1/4 of the Mo1–Mo2 pairs at 3.91 Å, 3/4 at 3.94 Å, 3/4 at 3.96 Å, all of the Mo2–Mo2 pairs at 5.50 Å and half at 5.55 Å", "energy_meV_per_magnetic_atom": -10.0}, {"order": "parallel spins", "energy_meV_per_magnetic_atom": 0}]}, "ground_state": {"method": "r²SCAN+U", "program": "dft", "energy_above_hull_meV_per_atom": 31}, "notes_on_the_results": {"notes": ["By their coarse meshes of k-points, the list's energies can be several meV off.", "Started from a learned potential's guess instead, DFT relaxes the crystal into another form, with space group C2/c and 12.14 Å³ per atom, which is 4 meV per atom lower. That form is antiferromagnetic, with moments of up to 1.09 μB within atomic spheres.", "The crystal lies 31 meV per atom above another structure of this formula, one from the Materials Project in space group P2_1/c.", "Spins are parallel out to 3.90 Å, and opposed in half of the Mo1–Mo2 pairs at 3.94 Å and in all at 3.96 Å. The pairs that O bridges at over 140° are Mo–O–Mo at 3.90 Å (156°), all parallel; Mo–O–Mo at 3.94 Å (147°), half opposed; and Mo–O–Mo at 3.96 Å (152°), all opposed.", "This is the lowest state found from 12 collinear starts. The list's distances and energies, per Mo, are from rougher runs with fewer k-points, on the structure relaxed from parallel spins. With the two compared states relaxed and with the full k-points, this state lies 23 meV per Mo below parallel spins. The list leaves out further states, from +4.1 up.", "In its magnetic order, a distortion shifts atoms by up to 0.02 Å, which is averaged out in the structure that is given.", "The electrons with a U may settle in several states, and this is the lowest that a search found in this cell."]}}